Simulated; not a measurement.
{"formula": "V7Al45", "space_group": "C2/m", "property": "surface energy and work function", "of": {"face": "(1 0 0)", "terminations": ["2 Al, with Al at 0.24 Å beneath it as cut", "2 Al, with 2 Al at 0.31 Å and 2 Al at 0.50 Å beneath it as cut"]}, "method": {"name": "r²SCAN on a slab", "program": "dft", "known_error": "In our r²SCAN tests, work functions were 0.2 eV too low on average and up to 0.7 (37 faces of 16 crystals), and five elements' mean surface energies within 21% of measurement; compounds' are untested."}, "notes": ["The surface stress is rough: in our test on one face of a metal, it went from 0.8 to 1.9 N/m with the mesh and the thickness.", "The cut breaks 40.9 Al–Al (2.68 to 3.20 Å) and 9.6 V–Al (2.51 to 2.82 Å) bonds per nm², for the two new faces together.", "The slab's two sides differ, so its energy and stress are their means, and any pair of numbers is in the order of the terminations.", "The slab is bare and stoichiometric. A learned potential (PET-OMat) chose its cut and starting positions, from which r²SCAN relaxed it, with its middle held. A reconstruction may have been missed, and no other thickness was tried."], "structure": {"cell": {"a": 20.714, "b": 7.551, "c": 11.014, "beta": 107.03}, "sites": [["V", "2a", 0, 0, 0], ["V", "4i", 0.2511, 0, 0.2402], ["V", "8j", 0.0856, 0.3307, 0.4185], ["Al", "2d", 0, 0.5, 0.5], ["Al", "4i", 0.0823, 0, 0.4417], ["Al", "4i", 0.0894, 0, 0.8474], ["Al", "4i", 0.1288, 0, 0.1135], ["Al", "4i", 0.2246, 0, 0.9934], ["Al", "4i", 0.2926, 0, 0.5099], ["Al", "4i", 0.375, 0, 0.3628], ["Al", "4i", 0.385, 0, 0.7731], ["Al", "4i", 0.4787, 0, 0.2434], ["Al", "8j", 0.0361, 0.1864, 0.2054], ["Al", "8j", 0.0452, 0.1944, 0.6229], ["Al", "8j", 0.0686, 0.3162, 0.9896], ["Al", "8j", 0.1645, 0.3064, 0.8548], ["Al", "8j", 0.1801, 0.1853, 0.3507], ["Al", "8j", 0.1899, 0.1867, 0.6195], ["Al", "8j", 0.2056, 0.3135, 0.1321]], "relaxed_in": "r²SCAN", "starting_structure": "a calculated one from the Materials Project", "slab": {"atoms": 104, "thickness_A": 19.8, "surface_cell": {"a": 7.55, "b": 11.01, "gamma": 90.0}}}, "values": {"mean_surface_energy_J_per_m2": 1.43, "work_function_eV": [4.53, 4.17], "mean_tensile_surface_stress_averaged_over_directions_N_per_m": 2.0, "outer_atoms_move_out_from_slab_middle_A": [{"Al": {"least": 0.05, "greatest": 0.24}}, {"Al": -0.12}]}, "ground_state": {"method": "r²SCAN", "program": "dft", "energy_above_hull_meV_per_atom": 17, "magnetic_order": "none"}, "notes_on_the_results": {"notes": ["Another cut of this face gives 1.46 J/m², as the mean of its two sides.", "Another cut of this face gives 1.49 J/m²."]}, "run_times": {"this_property": ["The learned potential PET-OMat, first guess at the structure, which DFT may not use (52 atoms): 11 s on 4 vCPUs (AMD EPYC).", "The learned potential PET-OMat, screening and relaxations of candidate slabs, 4 runs: from 94 s (at most 112 atoms, 1 face) to 6.2 min (at most 112 atoms, 8 faces) on 16 vCPUs (AMD EPYC), summing to 15 min.", "r²SCAN relaxation in a fixed cell, 8 runs (cell with vacuum): from 4.0 min (52 atoms, 25 k-points, 6 steps) to 16 min (104 atoms, 20 k-points, 5 steps) on 16 vCPUs, summing to 82 min.", "r²SCAN single point, 12 runs: from 64 s (52 atoms, 64 k-points, cell with vacuum) to 14 min (104 atoms, 140 k-points) on 16 vCPUs, summing to 52 min.", "Together these used 40 vCPU-hours.", "These runs were for 8 cuts of its faces together."]}}